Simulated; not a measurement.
{"formula": "Ga2O3", "space_group": "C2/m", "property": "relaxed structure and ground state", "method": {"name": "BEEF-vdW", "program": "VASP 6.6.1", "in_general": "The crystal is relaxed with density functional theory in VASP, a plane-wave PAW code, using BEEF-vdW, a nonlocal van der Waals functional that was trained on molecules, solids and surfaces, with spin. DFT starts from a learned potential's guess (PET-MAD or PET-OMat) where that lies near the starting structure, and from the starting structure too where the guess goes far. A few collinear magnetic orders are tried wherever a moment survives, and the relaxation keeps the starting symmetry unless such an order lowers it. All this is at 0 K, for perfectly ordered crystals, without zero-point energy, spin–orbit coupling or a Hubbard U. VASP gives the energies, forces and stresses, and our own optimiser moves the atoms and the cell, with the stress corrected for the finite cutoff."}, "values": {"volume_Å3_per_atom": 11.1, "density_g_per_cm3": 5.61, "formation_energy_eV_per_atom": -1.816, "band_gap_eV": 1.99, "least_direct_gap_eV": 2.02, "magnetic_order": "none"}, "structure": {"cell": {"a": 12.509, "b": 3.097, "c": 5.897, "beta": 103.67}, "sites": [["Ga", "4i", 0.0896, 0, 0.294], ["Ga", "4i", 0.3415, 0, 0.1866], ["O", "4i", 0.1633, 0, 0.6085], ["O", "4i", 0.1738, 0, 0.0647], ["O", "4i", 0.4961, 0, 0.7569]], "relaxed_in": "BEEF-vdW", "starting_structure": "a measured one from the Crystallography Open Database", "before_relaxation": {"space_group": "C2/m", "cell": {"a": 12.214, "b": 3.037, "c": 5.798, "beta": 103.83}, "sites": [["Ga", "4i", 0.0905, 0, 0.2946], ["Ga", "4i", 0.3413, 0, 0.186], ["O", "4i", 0.1645, 0, 0.6098], ["O", "4i", 0.1733, 0, 0.0632], ["O", "4i", 0.4959, 0, 0.7566]]}}, "measured": ["Measured at 273 K: a = 12.214 Å, b = 3.037 Å, c = 5.798 Å and β = 103.83° (Åhman et al., Acta Crystallographica C, 1996; COD 2004987). The relaxed volume is 6.3% larger. In the measured cell, the relaxed fractional coordinates put every atom within 0.02 Å of its measured place."], "notes_on_the_results": {"notes": ["Relaxed Ga₂O₃: space group C2/m, 10 atoms in the primitive cell, 11.10 Å³ per atom, 5.61 g/cm³", "Neighbours: Ga1 has 4 O (3 at 1.87 and 1 at 1.90 Å) [GaO₄ tetrahedron, angles 106 to 119°]. Ga2 has 6 O at 1.97 to 2.12 Å [GaO₆ octahedron, angles 81 to 103°]. O1 has 3 Ga (1 at 1.87 and 2 at 1.97 Å). O2 has 4 Ga (1 at 1.90, 1 at 2.05 and 2 at 2.12 Å). O3 has 3 Ga (2 at 1.87 and 1 at 1.98 Å). The shortest Ga–Ga distance is 3.10 Å.", "Formation energy: −1.816 eV per atom, from α-Ga (space group Cmce) and O₂ molecules.", "Magnetism: no moments survive from a start with parallel spins.", "Band gap (BEEF-vdW): 1.99 eV, indirect, from a point near k = (1, 0.1, −0.5) to Γ. The least direct gap is 2.02 eV, at Γ. Here k is in the reciprocal axes of the conventional cell."]}, "run_times": {"this_calculation": ["VASP, BEEF-vdW single point, 2 runs (10 atoms): 42 s (48 k-points, spin-polarised, light settings) and 2.1 min (200 k-points) on 16 vCPUs.", "The learned potential PET-OMat, finite-difference Hessian to precondition DFT's relaxation (10 atoms): 13 s on 4 vCPUs (AMD EPYC).", "VASP, BEEF-vdW relaxation (10 atoms, 48 k-points, 3 steps): 75 s on 16 vCPUs (AMD EPYC).", "VASP, BEEF-vdW single point with band energies (10 atoms, 96 k-points, bands at 228 k-points): 2.2 min on 16 vCPUs (AMD EPYC).", "Together these used 1.7 vCPU-hours."]}}